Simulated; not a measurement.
{"material": "NiGa on GaN(0001)", "family": "contacts to nitride semiconductors", "design": {"semiconductor": "GaN", "face": "(0001)", "contact": "NiGa"}, "name": "NiGa on GaN(0001)", "semiconductor": "GaN", "semiconductor_face": "(0001)", "contact": "NiGa", "contact_structure": "CsCl type", "contact_space_group": "Pm-3m", "spin": "none, so any magnetic order is left out", "terminating_element": null, "segregated_element": null, "method": "Periodic cells of alternating semiconductor and contact, each with two interfaces and its own orientation of the contact, which takes the strain. The learned potential PET-MAD chose each cell's endings and arrangement. Our DFT code then relaxed all but the semiconductor's middle in r²SCAN (PAW, 480 eV). A barrier joins r²SCAN's Fermi level to the bulk's HSE06 band edges through the electrostatic potential in that middle, with spin–orbit coupling in the valence edge. It is the named face's, and the interface energy is the mean of that face's and the opposite one's. The interface energy is against the bulk semiconductor and the strained contact, whose strain energy is the learned potential's, at the chemical potentials given, which are in the middle of any range that is left free, and against the pure element for any added atoms. That with no reservoir has each cell at the potentials that favour it least, of those that the two crystals allow. A relaxation has settled once its forces are under 0.12 eV/Å and the next step promises under 0.03 eV, or once they are under 0.35 eV/Å and two steps have gained under 0.03 eV.", "check_against_measurements": {"summary": "This method failed its comparison with measurements on such contacts. Against published electron barriers of 13 contacts on GaN and AlN, it was 1.16 eV off (root mean square), though studies of n-type and p-type layers differ by more than that among themselves. Within one study, the difference between two contacts was 1.00 eV off, which is worse than the 0.42 eV of predicting none. AlGaN₂, BN, most compounds and interface energies are unchecked. That comparison came before the search was made to favour stoichiometric faces, and a rerun of most of its cases was still worse than predicting none. The calculated gaps of GaN and AlN are 3.15 and 5.61 eV, against a measured 3.43 (Liu et al., MRS Proceedings) and 6.02 (Physical Review B 82, 075208, 2010). So these values are this method's, and aren't known to be a real contact's.", "properties": {}}, "notes": ["on this polar face the barrier is rough, as the potential's slope in the semiconductor's middle is followed in a straight line to the face", "every interface is clean and at 0 K; the search lets the outer 3 to 4 Å of each crystal mix, which for a reactive metal can take up most or all of the contact, as that may be only 11 Å thick", "the search is short and can miss the lowest arrangement, and the barriers have no image lowering or band bending", "the k-mesh is shifted to leave out the zone's centre, so states at a band's very edge aren't sampled; a negative barrier means that the Fermi level lies in the band, and its size is rough", "VASP supplied the band edges' small steps from the k-mesh to the true extrema, and the spin–orbit shift", "in choosing the cells, any more or less N than a stoichiometric face has was priced at whichever end of the semiconductor's range of chemical potentials favours it least", "the search could add or remove outer atoms, so the element that meets the contact needn't be the one that usually ends this face"], "electron_barrier_eV": 1.33, "hole_barrier_eV": 1.82, "hse06_band_gap_eV": 3.15, "interface_energy_J_per_m2": 1.19, "interface_energy_with_no_reservoir_J_per_m2": 1.45, "values_are": "means over the cells", "cells_without_a_result": 0, "barrier_standard_error_eV": 0.16, "barrier_standard_error_is": "from the 0.27 eV by which such a contact's cells usually scatter", "chemical_potentials_against_the_elements_eV": {"Ga": -0.36, "N": -0.95, "Ni": -0.36}, "cells": [{"contact_face": "(100)", "contact_strains_percent": [-3.1, -4.1], "area_angstrom2": 61.6, "formula": "Ga102N63Ni34", "electron_barrier_eV": 1.1, "hole_barrier_eV": 2.05, "interface_energy_J_per_m2": 1.19, "rough_electron_barrier_at_the_opposite_face_eV": 0.71, "k_mesh": [6, 2, 1], "largest_force_eV_per_angstrom": 0.108, "relaxation_settled": true, "thickest_mixed_layer_angstrom": 0.0, "contact_atoms": 73, "contact_atoms_over_3.6_angstrom_from_the_semiconductors": 56, "structure_from_the_learned_potential": {"lattice_angstrom": [[0.0, 5.523, 0.0], [-11.159, -2.761, 0.0], [0.193, 1.504, 38.335]], "species": ["Ga", "Ga", "Ga", "Ga", "Ga", "Ga", "Ga", "Ga", "Ni", "Ni", "Ni", "Ni", "Ni", "Ni", "Ni", "Ni", "Ga", "Ga", "Ga", "Ga", "Ga", "Ga", "Ga", "N", "N", "N", "N", "N", "N", "N", "Ga", "Ga", "Ga", "Ga", "Ga", "Ga", "Ga", "N", "N", "N", "N", "N", "N", "N", "Ga", "Ga", "Ga", "Ga", "Ga", "Ga", "Ga", "N", "N", "N", "N", "N", "N", "N", "Ga", "Ga", "Ga", "Ga", "Ga", "Ga", "Ga", "N", "N", "N", "N", "N", "N", "N", "Ga", "Ga", "Ga", "Ga", "Ga", "Ga", "Ga", "N", "N", "N", "N", "N", "N", "N", "Ga", "Ga", "Ga", "Ga", "Ga", "Ga", "Ga", "N", "N", "N", "N", "N", "N", "N", "Ga", "Ga", "Ga", "Ga", "Ga", "Ga", "Ga", "N", "N", "N", "N", "N", "N", "N", "Ga", "Ga", "Ga", "Ga", "Ga", "Ga", "Ga", "N", "N", "N", "N", "N", "N", "N", "Ga", "Ga", "Ga", "Ga", "Ga", "Ga", "Ga", "N", "N", "N", "N", "N", "N", "N", "Ga", "Ga", "Ga", "Ga", "Ga", "Ga", "Ga", "Ni", "Ni", "Ga", "Ga", "Ga", "Ga", "Ga", "Ga", "Ga", "Ga", "Ni", "Ni", "Ni", "Ni", "Ni", "Ni", "Ni", "Ni", "Ga", "Ga", "Ga", "Ga", "Ga", "Ga", "Ga", "Ga", "Ni", "Ni", "Ni", "Ni", "Ni", "Ni", "Ni", "Ni", "Ga", "Ga", "Ga", "Ga", "Ga", "Ga", "Ga", "Ga", "Ni", "Ni", "Ni", "Ni", "Ni", "Ni", "Ni", "Ni"], "cartesian_positions_angstrom": [[-1.769, 2.782, -15.762], [-4.598, 2.781, -15.765], [-10.116, 0.02, -15.749], [-7.411, 2.779, -15.751], [-7.384, 0.014, -15.709], [-10.143, 2.773, -15.706], [-1.765, 0.009, -15.631], [-4.603, 0.01, -15.633], [-0.358, 1.464, -14.232], [-6.01, 1.464, -14.234], [-3.184, 1.468, -14.221], [-3.186, 4.078, -14.212], [-6.018, -1.43, -14.217], [-0.352, 4.093, -14.216], [-8.755, 1.398, -14.142], [-8.774, -1.364, -14.142], [-4.646, 2.77, -12.696], [-1.725, 2.77, -12.696], [-6.887, 0.035, -12.633], [-10.639, 2.796, -12.633], [-7.559, 2.793, -12.646], [-9.97, 0.032, -12.646], [-3.18, 0.019, -12.502], [-6.443, 0.005, -10.715], [-11.084, 2.766, -10.714], [-1.606, 2.761, -10.726], [-4.763, 2.76, -10.725], [-9.616, 0.0, -10.704], [-7.911, 2.761, -10.703], [-3.184, 0.008, -10.63], [-4.828, -0.925, -10.072], [-1.54, 4.598, -10.071], [-8.016, -0.932, -10.042], [-9.511, 1.829, -10.041], [-0.022, 1.834, -10.037], [-6.346, 1.833, -10.036], [-3.184, 1.87, -10.02], [-4.792, -0.919, -8.13], [-1.579, 4.603, -8.129], [-7.982, -0.922, -8.106], [-9.549, 1.839, -8.106], [-0.007, 1.84, -8.104], [-6.364, 1.839, -8.103], [-3.186, 1.85, -8.096], [-3.185, -0.002, -7.473], [-11.15, 2.76, -7.455], [-6.38, -0.002, -7.455], [-7.961, 2.761, -7.449], [-9.569, -0.0, -7.449], [-4.78, 2.769, -7.446], [-1.591, 2.768, -7.446], [-9.565, -0.001, -5.51], [-6.376, -0.001, -5.515], [-7.968, 2.761, -5.51], [-3.187, -0.002, -5.526], [-4.781, 2.764, -5.509], [0.003, -0.001, -5.515], [-1.593, 2.764, -5.509], [0.001, 1.84, -4.862], [-7.969, -0.92, -4.862], [-9.563, 1.841, -4.862], [-4.78, -0.918, -4.864], [-6.375, 1.841, -4.862], [-1.594, 4.605, -4.864], [-3.187, 1.839, -4.866], [0.0, 1.841, -2.917], [-7.971, -0.92, -2.917], [-9.565, 1.841, -2.917], [-4.783, -0.92, -2.917], [-6.377, 1.841, -2.917], [-1.594, 4.602, -2.917], [-3.188, 1.841, -2.917], [-9.565, 0.0, -2.277], [-6.377, 0.0, -2.277], [-7.971, 2.761, -2.277], [-3.188, 0.0, -2.277], [-4.783, 2.761, -2.277], [0.0, 0.0, -2.277], [-1.594, 2.761, -2.277], [-9.565, 0.0, -0.32], [-6.377, 0.0, -0.32], [-7.971, 2.761, -0.32], [-3.188, 0.0, -0.32], [-4.783, 2.761, -0.32], [0.0, 0.0, -0.32], [-1.594, 2.761, -0.32], [0.0, 1.841, 0.32], [-7.971, -0.92, 0.32], [-9.565, 1.841, 0.32], [-4.783, -0.92, 0.32], [-6.377, 1.841, 0.32], [-1.594, 4.602, 0.32], [-3.188, 1.841, 0.32], [0.0, 1.841, 2.277], [-7.971, -0.92, 2.277], [-9.565, 1.841, 2.277], [-4.783, -0.92, 2.277], [-6.377, 1.841, 2.277], [-1.594, 4.602, 2.277], [-3.188, 1.841, 2.277], [-9.565, 0.0, 2.917], [-6.377, 0.0, 2.917], [-7.971, 2.761, 2.917], [-3.188, 0.0, 2.917], [-4.783, 2.761, 2.917], [0.0, 0.0, 2.917], [-1.594, 2.761, 2.917], [-9.561, -0.001, 4.878], [-6.38, 0.0, 4.879], [-7.97, 2.762, 4.879], [-3.193, -0.0, 4.882], [-4.789, 2.76, 4.878], [0.002, -0.0, 4.882], [-1.595, 2.758, 4.882], [0.007, 1.844, 5.496], [-7.969, -0.923, 5.511], [-9.558, 1.838, 5.501], [-4.792, -0.923, 5.501], [-6.381, 1.838, 5.511], [-1.595, 4.603, 5.49], [-3.197, 1.844, 5.496], [-7.966, -0.924, 7.476], [-6.387, 1.837, 7.476], [-9.56, 1.835, 7.469], [-4.794, -0.926, 7.469], [-11.149, -0.914, 7.469], [-3.204, 1.848, 7.47], [-1.597, 4.603, 7.464], [-11.149, -2.76, 8.046], [-3.203, 0.001, 8.046], [-1.596, 2.753, 8.053], [-9.545, 0.001, 8.104], [-4.808, 2.763, 8.104], [-7.973, 2.763, 8.113], [-6.38, 0.002, 8.114], [-1.599, 2.739, 10.029], [-7.99, 2.753, 10.071], [-6.37, -0.008, 10.072], [-3.208, -0.008, 10.028], [-11.151, 2.754, 10.029], [-9.534, -0.007, 10.079], [-4.824, 2.755, 10.08], [-1.598, 4.557, 10.574], [-3.218, 1.876, 10.661], [-11.139, -0.885, 10.663], [-9.547, 1.824, 10.73], [-4.811, -0.936, 10.731], [-7.938, -0.951, 10.789], [-6.422, 1.811, 10.787], [-0.179, 0.114, 12.217], [-3.015, 0.115, 12.216], [-7.123, 1.533, 13.288], [-7.233, -1.227, 13.29], [-4.489, 4.229, 13.398], [-9.867, 1.469, 13.403], [-9.931, -1.214, 13.44], [-4.422, 1.548, 13.437], [-1.597, 4.169, 13.471], [-1.596, 1.574, 13.47], [-0.155, 0.114, 14.951], [-3.041, 0.114, 14.944], [-8.544, 0.153, 14.938], [-5.813, 2.913, 14.931], [-5.852, 0.136, 14.948], [-8.503, 2.896, 14.956], [-0.182, 2.901, 15.038], [-3.019, 2.902, 15.03], [-1.604, 1.478, 16.464], [-9.953, -1.261, 16.478], [-4.401, 1.5, 16.471], [-9.951, 1.534, 16.487], [-4.403, 4.296, 16.478], [-1.603, 4.309, 16.48], [-7.166, 1.522, 16.5], [-7.176, -1.24, 16.498], [-5.752, 2.903, 18.017], [-8.57, 2.902, 18.02], [-0.225, 0.138, 18.051], [-2.992, 0.137, 18.056], [-5.764, 0.139, 18.026], [-8.582, 0.139, 18.012], [-0.225, 2.896, 17.979], [-2.991, 2.898, 17.984], [-4.376, 1.527, 19.572], [-7.17, 1.521, 19.538], [-9.984, 1.512, 19.541], [-1.607, 4.265, 19.579], [-4.37, 4.273, 19.583], [-7.164, -1.241, 19.542], [-9.978, -1.235, 19.538], [-1.603, 1.532, 19.568], [-5.793, 2.886, 21.103], [-8.573, 2.901, 21.056], [-0.19, 0.154, 21.094], [-2.99, 0.17, 21.134], [-5.796, 0.155, 21.094], [-8.576, 0.14, 21.063], [-0.191, 2.885, 21.113], [-2.989, 2.867, 21.154]]}, "structure_relaxed_in_r2scan": {"lattice_angstrom": [[0.0, 5.523, 0.0], [-11.159, -2.761, 0.0], [0.215, 1.513, 38.375]], "species": ["Ga", "Ga", "Ga", "Ga", "Ga", "Ga", "Ga", "Ga", "Ni", "Ni", "Ni", "Ni", "Ni", "Ni", "Ni", "Ni", "Ga", "Ga", "Ga", "Ga", "Ga", "Ga", "Ga", "N", "N", "N", "N", "N", "N", "N", "Ga", "Ga", "Ga", "Ga", "Ga", "Ga", "Ga", "N", "N", "N", "N", "N", "N", "N", "Ga", "Ga", "Ga", "Ga", "Ga", "Ga", "Ga", "N", "N", "N", "N", "N", "N", "N", "Ga", "Ga", "Ga", "Ga", "Ga", "Ga", "Ga", "N", "N", "N", "N", "N", "N", "N", "Ga", "Ga", "Ga", "Ga", "Ga", "Ga", "Ga", "N", "N", "N", "N", "N", "N", "N", "Ga", "Ga", "Ga", "Ga", "Ga", "Ga", "Ga", "N", "N", "N", "N", "N", "N", "N", "Ga", "Ga", "Ga", "Ga", "Ga", "Ga", "Ga", "N", "N", "N", "N", "N", "N", "N", "Ga", "Ga", "Ga", "Ga", "Ga", "Ga", "Ga", "N", "N", "N", "N", "N", "N", "N", "Ga", "Ga", "Ga", "Ga", "Ga", "Ga", "Ga", "N", "N", "N", "N", "N", "N", "N", "Ga", "Ga", "Ga", "Ga", "Ga", "Ga", "Ga", "Ni", "Ni", "Ga", "Ga", "Ga", "Ga", "Ga", "Ga", "Ga", "Ga", "Ni", "Ni", "Ni", "Ni", "Ni", "Ni", "Ni", "Ni", "Ga", "Ga", "Ga", "Ga", "Ga", "Ga", "Ga", "Ga", "Ni", "Ni", "Ni", "Ni", "Ni", "Ni", "Ni", "Ni", "Ga", "Ga", "Ga", "Ga", "Ga", "Ga", "Ga", "Ga", "Ni", "Ni", "Ni", "Ni", "Ni", "Ni", "Ni", "Ni"], "cartesian_positions_angstrom": [[-1.77, 2.796, -15.766], [-4.621, 2.792, -15.77], [-10.108, 0.041, -15.743], [-7.453, 2.782, -15.75], [-7.424, 0.027, -15.698], [-10.141, 2.769, -15.703], [-1.769, 0.01, -15.617], [-4.627, 0.014, -15.618], [-0.352, 1.478, -14.229], [-6.035, 1.482, -14.229], [-3.196, 1.488, -14.235], [-3.202, 4.066, -14.216], [-6.03, -1.437, -14.208], [-0.371, 4.086, -14.203], [-8.782, 1.412, -14.092], [-8.772, -1.358, -14.112], [-4.654, 2.759, -12.7], [-1.741, 2.759, -12.701], [-6.902, 0.037, -12.642], [-10.61, 2.79, -12.651], [-7.566, 2.791, -12.63], [-9.97, 0.024, -12.63], [-3.17, 0.024, -12.52], [-6.445, 0.004, -10.701], [-11.085, 2.764, -10.707], [-1.611, 2.754, -10.716], [-4.763, 2.755, -10.715], [-9.623, -0.002, -10.674], [-7.91, 2.762, -10.673], [-3.184, 0.005, -10.622], [-4.827, -0.929, -10.087], [-1.542, 4.592, -10.087], [-8.016, -0.931, -10.042], [-9.516, 1.83, -10.044], [-0.028, 1.827, -10.042], [-6.346, 1.83, -10.04], [-3.187, 1.865, -10.027], [-4.793, -0.92, -8.12], [-1.58, 4.602, -8.12], [-7.983, -0.921, -8.088], [-9.551, 1.839, -8.09], [-0.011, 1.838, -8.089], [-6.364, 1.839, -8.087], [-3.187, 1.849, -8.083], [-3.187, -0.005, -7.484], [-11.153, 2.758, -7.461], [-6.38, -0.003, -7.461], [-7.962, 2.76, -7.454], [-9.573, -0.001, -7.455], [-4.781, 2.768, -7.453], [-1.593, 2.768, -7.454], [-9.567, -0.0, -5.503], [-6.376, -0.001, -5.507], [-7.968, 2.761, -5.502], [-3.188, -0.002, -5.521], [-4.781, 2.764, -5.503], [0.001, -0.001, -5.507], [-1.594, 2.764, -5.504], [-0.001, 1.84, -4.868], [-7.971, -0.92, -4.868], [-9.565, 1.841, -4.868], [-4.78, -0.918, -4.87], [-6.375, 1.84, -4.868], [-1.595, 4.604, -4.87], [-3.188, 1.839, -4.872], [0.0, 1.841, -2.917], [-7.971, -0.92, -2.917], [-9.565, 1.841, -2.917], [-4.783, -0.92, -2.917], [-6.377, 1.841, -2.917], [-1.594, 4.602, -2.917], [-3.188, 1.841, -2.917], [-9.565, 0.0, -2.277], [-6.377, 0.0, -2.277], [-7.971, 2.761, -2.277], [-3.188, 0.0, -2.277], [-4.783, 2.761, -2.277], [0.0, 0.0, -2.277], [-1.594, 2.761, -2.277], [-9.565, 0.0, -0.32], [-6.377, 0.0, -0.32], [-7.971, 2.761, -0.32], [-3.188, 0.0, -0.32], [-4.783, 2.761, -0.32], [0.0, 0.0, -0.32], [-1.594, 2.761, -0.32], [0.0, 1.841, 0.32], [-7.971, -0.92, 0.32], [-9.565, 1.841, 0.32], [-4.783, -0.92, 0.32], [-6.377, 1.841, 0.32], [-1.594, 4.602, 0.32], [-3.188, 1.841, 0.32], [0.0, 1.841, 2.277], [-7.971, -0.92, 2.277], [-9.565, 1.841, 2.277], [-4.783, -0.92, 2.277], [-6.377, 1.841, 2.277], [-1.594, 4.602, 2.277], [-3.188, 1.841, 2.277], [-9.565, 0.0, 2.917], [-6.377, 0.0, 2.917], [-7.971, 2.761, 2.917], [-3.188, 0.0, 2.917], [-4.783, 2.761, 2.917], [0.0, 0.0, 2.917], [-1.594, 2.761, 2.917], [-9.561, -0.007, 4.864], [-6.381, -0.004, 4.868], [-7.97, 2.757, 4.867], [-3.195, -0.004, 4.868], [-4.79, 2.754, 4.865], [0.003, -0.004, 4.868], [-1.596, 2.753, 4.865], [0.005, 1.841, 5.505], [-7.97, -0.928, 5.522], [-9.558, 1.83, 5.507], [-4.793, -0.93, 5.508], [-6.382, 1.833, 5.521], [-1.597, 4.596, 5.493], [-3.198, 1.84, 5.506], [-7.968, -0.935, 7.471], [-6.388, 1.826, 7.47], [-9.561, 1.82, 7.452], [-4.794, -0.94, 7.455], [-11.152, -0.922, 7.456], [-3.203, 1.838, 7.458], [-1.599, 4.589, 7.439], [-11.154, -2.774, 8.048], [-3.201, -0.013, 8.054], [-1.598, 2.746, 8.079], [-9.548, -0.012, 8.128], [-4.809, 2.749, 8.126], [-7.981, 2.748, 8.13], [-6.376, -0.013, 8.131], [-1.6, 2.733, 10.038], [-8.004, 2.727, 10.07], [-6.359, -0.034, 10.071], [-3.205, -0.034, 9.994], [-11.154, 2.728, 9.982], [-9.532, -0.028, 10.089], [-4.832, 2.732, 10.086], [-1.594, 4.564, 10.623], [-3.222, 1.84, 10.684], [-11.14, -0.928, 10.688], [-9.582, 1.811, 10.762], [-4.783, -0.953, 10.763], [-7.924, -0.979, 10.815], [-6.441, 1.783, 10.812], [-0.206, 0.146, 12.302], [-2.98, 0.15, 12.288], [-7.096, 1.581, 13.294], [-7.262, -1.178, 13.292], [-4.52, 4.278, 13.392], [-9.834, 1.517, 13.404], [-9.948, -1.176, 13.478], [-4.404, 1.588, 13.46], [-1.594, 4.209, 13.54], [-1.591, 1.602, 13.537], [-0.131, 0.129, 15.018], [-3.066, 0.128, 14.988], [-8.564, 0.188, 14.95], [-5.786, 2.946, 14.939], [-5.871, 0.164, 14.943], [-8.48, 2.922, 14.954], [-0.185, 2.937, 15.097], [-3.008, 2.937, 15.079], [-1.61, 1.491, 16.499], [-9.932, -1.24, 16.508], [-4.411, 1.519, 16.492], [-9.923, 1.563, 16.526], [-4.424, 4.324, 16.5], [-1.61, 4.346, 16.528], [-7.16, 1.549, 16.506], [-7.174, -1.216, 16.501], [-5.746, 2.924, 18.037], [-8.541, 2.927, 18.062], [-0.227, 0.158, 18.086], [-3.014, 0.151, 18.108], [-5.768, 0.16, 18.053], [-8.552, 0.159, 18.042], [-0.225, 2.92, 17.972], [-3.002, 2.922, 17.984], [-4.376, 1.553, 19.622], [-7.153, 1.54, 19.574], [-9.985, 1.523, 19.555], [-1.605, 4.269, 19.617], [-4.373, 4.285, 19.636], [-7.146, -1.222, 19.581], [-9.984, -1.207, 19.55], [-1.602, 1.565, 19.602], [-5.796, 2.898, 21.169], [-8.578, 2.919, 21.03], [-0.173, 0.172, 21.107], [-2.974, 0.185, 21.168], [-5.811, 0.176, 21.15], [-8.583, 0.158, 21.072], [-0.165, 2.901, 21.183], [-2.97, 2.879, 21.236]]}}, {"contact_face": "(100)", "contact_strains_percent": [0.6, -6.1], "area_angstrom2": 70.4, "formula": "Ga116N72Ni36", "electron_barrier_eV": 1.43, "hole_barrier_eV": 1.72, "interface_energy_J_per_m2": 1.14, "rough_electron_barrier_at_the_opposite_face_eV": 0.47, "k_mesh": [4, 2, 1], "largest_force_eV_per_angstrom": 0.082, "relaxation_settled": true, "thickest_mixed_layer_angstrom": 0.0, "contact_atoms": 80, "contact_atoms_over_3.6_angstrom_from_the_semiconductors": 63, "structure_from_the_learned_potential": {"lattice_angstrom": [[-6.377, 0.0, 0.0], [3.188, -11.045, 0.0], [3.342, -3.598, 38.065]], "species": ["Ga", "Ga", "Ga", "Ga", "Ga", "Ga", "Ga", "Ga", "Ga", "Ni", "Ni", "Ni", "Ni", "Ni", "Ni", "Ni", "Ni", "Ni", "Ga", "Ga", "Ga", "Ga", "Ga", "Ga", "Ga", "Ga", "N", "N", "N", "N", "N", "N", "N", "N", "Ga", "Ga", "Ga", "Ga", "Ga", "Ga", "Ga", "Ga", "N", "N", "N", "N", "N", "N", "N", "N", "Ga", "Ga", "Ga", "Ga", "Ga", "Ga", "Ga", "Ga", "N", "N", "N", "N", "N", "N", "N", "N", "Ga", "Ga", "Ga", "Ga", "Ga", "Ga", "Ga", "Ga", "N", "N", "N", "N", "N", "N", "N", "N", "Ga", "Ga", "Ga", "Ga", "Ga", "Ga", "Ga", "Ga", "N", "N", "N", "N", "N", "N", "N", "N", "Ga", "Ga", "Ga", "Ga", "Ga", "Ga", "Ga", "Ga", "N", "N", "N", "N", "N", "N", "N", "N", "Ga", "Ga", "Ga", "Ga", "Ga", "Ga", "Ga", "Ga", "N", "N", "N", "N", "N", "N", "N", "N", "Ga", "Ga", "Ga", "Ga", "Ga", "Ga", "Ga", "Ga", "N", "N", "N", "N", "N", "N", "N", "N", "Ga", "Ga", "Ga", "Ga", "Ga", "Ga", "Ga", "Ga", "N", "N", "N", "N", "N", "N", "N", "N", "Ga", "Ga", "Ga", "Ga", "Ga", "Ga", "Ga", "Ga", "Ga", "Ga", "Ga", "Ga", "Ga", "Ga", "Ga", "Ga", "Ga", "Ni", "Ni", "Ni", "Ni", "Ni", "Ni", "Ni", "Ni", "Ni", "Ga", "Ga", "Ga", "Ga", "Ga", "Ga", "Ga", "Ga", "Ga", "Ni", "Ni", "Ni", "Ni", "Ni", "Ni", "Ni", "Ni", "Ni", "Ga", "Ga", "Ga", "Ga", "Ga", "Ga", "Ga", "Ga", "Ga", "Ni", "Ni", "Ni", "Ni", "Ni", "Ni", "Ni", "Ni", "Ni"], "cartesian_positions_angstrom": [[-1.593, -8.307, -15.766], [-0.173, -10.79, -15.742], [-3.018, -5.814, -15.739], [-1.952, -2.198, -15.706], [-4.426, -3.358, -15.7], [-0.522, -4.598, -15.677], [-5.85, -0.956, -15.671], [0.887, -7.054, -15.608], [2.311, -9.548, -15.606], [-1.122, -6.473, -14.257], [-2.052, -10.138, -14.236], [0.271, -8.953, -14.21], [-1.49, -0.388, -14.203], [-3.448, -7.652, -14.202], [1.473, -5.159, -14.194], [-2.463, -4.029, -14.152], [-3.897, -1.54, -14.145], [-0.015, -2.767, -14.109], [-1.588, -8.296, -12.701], [-3.12, -5.778, -12.674], [-0.09, -10.817, -12.667], [-0.279, -5.085, -12.629], [-4.581, -3.192, -12.635], [-1.849, -2.362, -12.634], [-6.156, -0.456, -12.62], [1.581, -8.284, -12.504], [-0.051, -5.46, -10.711], [-1.585, -8.286, -10.728], [-3.183, -5.558, -10.716], [-6.328, -0.063, -10.705], [-4.745, -2.822, -10.7], [0.005, -11.008, -10.706], [-1.627, -2.7, -10.698], [1.594, -8.282, -10.63], [1.567, -6.396, -10.063], [-3.153, -9.239, -10.069], [-4.727, -0.965, -10.048], [-1.596, -6.453, -10.046], [-0.017, -3.627, -10.042], [-3.156, -3.713, -10.036], [-1.59, -0.882, -10.028], [-0.018, -9.197, -10.012], [-3.18, -9.212, -8.126], [1.584, -6.431, -8.122], [-4.764, -0.932, -8.11], [-1.595, -6.449, -8.109], [-0.004, -3.666, -8.105], [-3.176, -3.692, -8.101], [-1.591, -0.907, -8.096], [-0.004, -9.201, -8.089], [1.601, -8.279, -7.468], [-0.007, -5.514, -7.456], [-6.361, -0.003, -7.455], [-4.774, -2.768, -7.45], [-3.19, -5.528, -7.451], [-1.594, -2.752, -7.446], [-1.598, -8.283, -7.444], [0.004, -11.042, -7.439], [-1.595, -8.283, -5.509], [-3.189, -5.524, -5.513], [-4.78, -2.763, -5.512], [1.598, -8.282, -5.523], [-0.001, -5.521, -5.516], [-1.594, -2.759, -5.509], [0.002, -11.044, -5.505], [0.006, -0.0, -5.515], [-3.188, -9.204, -4.862], [1.594, -6.443, -4.864], [0.002, -3.681, -4.861], [0.004, -9.201, -4.863], [-1.594, -6.441, -4.861], [-3.187, -3.682, -4.861], [-4.78, -0.921, -4.86], [-1.59, -0.918, -4.86], [-3.188, -9.204, -2.917], [1.594, -6.443, -2.917], [0.0, -3.682, -2.917], [0.0, -9.204, -2.917], [-1.594, -6.443, -2.917], [-3.188, -3.682, -2.917], [-4.783, -0.92, -2.917], [-1.594, -0.92, -2.917], [-1.594, -8.284, -2.277], [-3.188, -5.522, -2.277], [-4.783, -2.761, -2.277], [1.594, -8.284, -2.277], [0.0, -5.522, -2.277], [-1.594, -2.761, -2.277], [0.0, -11.045, -2.277], [0.0, 0.0, -2.277], [-1.594, -8.284, -0.32], [-3.188, -5.522, -0.32], [-4.783, -2.761, -0.32], [1.594, -8.284, -0.32], [0.0, -5.522, -0.32], [-1.594, -2.761, -0.32], [0.0, -11.045, -0.32], [0.0, 0.0, -0.32], [-3.188, -9.204, 0.32], [1.594, -6.443, 0.32], [0.0, -3.682, 0.32], [0.0, -9.204, 0.32], [-1.594, -6.443, 0.32], [-3.188, -3.682, 0.32], [-4.783, -0.92, 0.32], [-1.594, -0.92, 0.32], [-3.188, -9.204, 2.277], [1.594, -6.443, 2.277], [0.0, -3.682, 2.277], [0.0, -9.204, 2.277], [-1.594, -6.443, 2.277], [-3.188, -3.682, 2.277], [-4.783, -0.92, 2.277], [-1.594, -0.92, 2.277], [-1.594, -8.284, 2.917], [-3.188, -5.522, 2.917], [-4.783, -2.761, 2.917], [1.594, -8.284, 2.917], [0.0, -5.522, 2.917], [-1.594, -2.761, 2.917], [0.0, -11.045, 2.917], [0.0, 0.0, 2.917], [-1.596, -8.286, 4.873], [-3.189, -5.523, 4.873], [-4.783, -2.762, 4.873], [1.593, -8.284, 4.873], [-0.002, -5.522, 4.873], [-1.596, -2.761, 4.874], [-0.002, -11.047, 4.873], [-0.001, -0.001, 4.874], [-3.19, -9.205, 5.506], [1.593, -6.442, 5.503], [-0.0, -3.679, 5.505], [-0.001, -9.207, 5.504], [-1.595, -6.445, 5.503], [-3.189, -3.682, 5.507], [-4.784, -0.922, 5.509], [-1.595, -0.92, 5.507], [-0.001, -9.21, 7.462], [1.589, -6.439, 7.46], [-1.595, -6.451, 7.461], [-0.001, -3.676, 7.463], [-1.595, -0.919, 7.466], [-3.195, -9.204, 7.466], [-3.19, -3.688, 7.466], [-4.787, -0.924, 7.47], [-0.007, -5.516, 8.089], [1.588, -8.278, 8.093], [-1.595, -8.292, 8.094], [-3.187, -5.531, 8.095], [-1.599, -2.759, 8.094], [-3.192, -0.004, 8.097], [-4.78, -2.764, 8.105], [-3.19, -11.042, 8.105], [-0.015, -5.498, 10.041], [-1.601, -2.751, 10.047], [1.58, -8.258, 10.047], [-1.585, -8.308, 10.049], [-3.187, -0.009, 10.052], [-3.173, -5.546, 10.052], [-4.767, -2.768, 10.066], [-3.185, -11.031, 10.066], [1.582, -6.412, 10.712], [-1.572, -6.466, 10.716], [0.01, -9.217, 10.714], [-0.008, -3.662, 10.713], [-1.594, -0.918, 10.715], [-3.194, -9.176, 10.73], [-3.162, -3.7, 10.734], [-4.768, -0.915, 10.751], [1.437, -5.82, 13.207], [-3.493, -8.301, 13.209], [-1.115, -6.917, 13.211], [-0.011, -3.328, 13.22], [0.323, -9.417, 13.221], [-2.547, -4.434, 13.216], [-1.442, -0.853, 13.227], [-2.092, -10.716, 13.253], [-3.932, -2.021, 13.256], [-3.046, -6.375, 14.786], [0.865, -7.62, 14.797], [-4.494, -3.924, 14.802], [2.274, -10.086, 14.814], [-0.57, -5.132, 14.802], [-1.591, -8.825, 14.81], [-5.912, -1.486, 14.832], [-1.971, -2.668, 14.836], [-3.354, -0.22, 14.854], [-3.561, -8.225, 16.279], [-2.518, -4.53, 16.282], [-2.145, -10.674, 16.291], [-3.931, -2.08, 16.292], [1.384, -5.768, 16.285], [-1.086, -6.984, 16.287], [-0.038, -3.312, 16.319], [0.341, -9.436, 16.32], [-1.441, -0.851, 16.338], [2.29, -10.057, 17.835], [-1.618, -8.835, 17.808], [0.867, -7.603, 17.818], [-5.865, -1.463, 17.824], [-3.395, -0.243, 17.824], [-4.458, -3.917, 17.807], [-1.984, -2.695, 17.833], [-3.039, -6.377, 17.796], [-0.562, -5.151, 17.817], [0.324, -9.454, 19.348], [-3.56, -8.21, 19.33], [-1.092, -7.002, 19.323], [-1.441, -0.854, 19.361], [-2.146, -10.668, 19.355], [-0.019, -3.299, 19.347], [-3.924, -2.083, 19.353], [1.396, -5.751, 19.324], [-2.512, -4.543, 19.326], [2.288, -10.033, 20.861], [-1.63, -8.819, 20.886], [0.867, -7.59, 20.83], [-5.835, -1.455, 20.902], [-3.421, -0.254, 20.904], [-4.44, -3.93, 20.884], [-1.982, -2.724, 20.859], [-3.035, -6.373, 20.853], [-0.56, -5.166, 20.829]]}, "structure_relaxed_in_r2scan": {"lattice_angstrom": [[-6.377, 0.0, 0.0], [3.188, -11.045, 0.0], [3.343, -3.607, 38.015]], "species": ["Ga", "Ga", "Ga", "Ga", "Ga", "Ga", "Ga", "Ga", "Ga", "Ni", "Ni", "Ni", "Ni", "Ni", "Ni", "Ni", "Ni", "Ni", "Ga", "Ga", "Ga", "Ga", "Ga", "Ga", "Ga", "Ga", "N", "N", "N", "N", "N", "N", "N", "N", "Ga", "Ga", "Ga", "Ga", "Ga", "Ga", "Ga", "Ga", "N", "N", "N", "N", "N", "N", "N", "N", "Ga", "Ga", "Ga", "Ga", "Ga", "Ga", "Ga", "Ga", "N", "N", "N", "N", "N", "N", "N", "N", "Ga", "Ga", "Ga", "Ga", "Ga", "Ga", "Ga", "Ga", "N", "N", "N", "N", "N", "N", "N", "N", "Ga", "Ga", "Ga", "Ga", "Ga", "Ga", "Ga", "Ga", "N", "N", "N", "N", "N", "N", "N", "N", "Ga", "Ga", "Ga", "Ga", "Ga", "Ga", "Ga", "Ga", "N", "N", "N", "N", "N", "N", "N", "N", "Ga", "Ga", "Ga", "Ga", "Ga", "Ga", "Ga", "Ga", "N", "N", "N", "N", "N", "N", "N", "N", "Ga", "Ga", "Ga", "Ga", "Ga", "Ga", "Ga", "Ga", "N", "N", "N", "N", "N", "N", "N", "N", "Ga", "Ga", "Ga", "Ga", "Ga", "Ga", "Ga", "Ga", "N", "N", "N", "N", "N", "N", "N", "N", "Ga", "Ga", "Ga", "Ga", "Ga", "Ga", "Ga", "Ga", "Ga", "Ga", "Ga", "Ga", "Ga", "Ga", "Ga", "Ga", "Ga", "Ni", "Ni", "Ni", "Ni", "Ni", "Ni", "Ni", "Ni", "Ni", "Ga", "Ga", "Ga", "Ga", "Ga", "Ga", "Ga", "Ga", "Ga", "Ni", "Ni", "Ni", "Ni", "Ni", "Ni", "Ni", "Ni", "Ni", "Ga", "Ga", "Ga", "Ga", "Ga", "Ga", "Ga", "Ga", "Ga", "Ni", "Ni", "Ni", "Ni", "Ni", "Ni", "Ni", "Ni", "Ni"], "cartesian_positions_angstrom": [[-1.602, -8.304, -15.76], [-0.191, -10.81, -15.732], [-3.025, -5.793, -15.726], [-1.974, -2.203, -15.692], [-4.438, -3.344, -15.685], [-0.548, -4.585, -15.649], [-5.861, -0.963, -15.646], [0.87, -7.049, -15.568], [2.302, -9.557, -15.564], [-1.158, -6.462, -14.242], [-2.042, -10.135, -14.23], [0.237, -8.952, -14.212], [-1.522, -0.395, -14.192], [-3.428, -7.661, -14.205], [1.486, -5.167, -14.192], [-2.499, -4.006, -14.138], [-3.923, -1.531, -14.126], [-0.022, -2.776, -14.095], [-1.586, -8.293, -12.702], [-3.11, -5.777, -12.676], [-0.094, -10.813, -12.663], [-0.258, -5.088, -12.637], [-4.588, -3.19, -12.632], [-1.833, -2.367, -12.626], [-6.16, -0.463, -12.638], [1.577, -8.282, -12.524], [-0.05, -5.46, -10.703], [-1.585, -8.283, -10.727], [-3.18, -5.559, -10.711], [-6.331, -0.063, -10.705], [-4.745, -2.825, -10.687], [0.001, -11.004, -10.698], [-1.631, -2.698, -10.681], [1.592, -8.281, -10.629], [1.569, -6.398, -10.071], [-3.154, -9.238, -10.083], [-4.731, -0.964, -10.056], [-1.596, -6.452, -10.052], [-0.018, -3.628, -10.045], [-3.158, -3.714, -10.038], [-1.593, -0.879, -10.033], [-0.019, -9.195, -10.019], [-3.182, -9.215, -8.126], [1.583, -6.433, -8.119], [-4.766, -0.934, -8.105], [-1.595, -6.451, -8.103], [-0.006, -3.668, -8.098], [-3.177, -3.695, -8.093], [-1.593, -0.907, -8.09], [-0.006, -9.202, -8.084], [1.6, -8.281, -7.475], [-0.008, -5.516, -7.461], [-6.363, -0.005, -7.461], [-4.776, -2.771, -7.455], [-3.191, -5.532, -7.456], [-1.596, -2.753, -7.45], [-1.6, -8.285, -7.451], [0.002, -11.044, -7.444], [-1.596, -8.282, -5.508], [-3.19, -5.524, -5.51], [-4.781, -2.762, -5.509], [1.598, -8.282, -5.522], [-0.002, -5.52, -5.513], [-1.595, -2.758, -5.506], [0.001, -11.043, -5.503], [0.005, 0.001, -5.513], [-3.189, -9.203, -4.865], [1.592, -6.443, -4.866], [0.0, -3.68, -4.864], [0.002, -9.2, -4.866], [-1.595, -6.442, -4.864], [-3.188, -3.682, -4.864], [-4.781, -0.921, -4.863], [-1.591, -0.917, -4.863], [-3.188, -9.204, -2.917], [1.594, -6.443, -2.917], [0.0, -3.682, -2.917], [0.0, -9.204, -2.917], [-1.594, -6.443, -2.917], [-3.188, -3.682, -2.917], [-4.783, -0.92, -2.917], [-1.594, -0.92, -2.917], [-1.594, -8.284, -2.277], [-3.188, -5.522, -2.277], [-4.783, -2.761, -2.277], [1.594, -8.284, -2.277], [0.0, -5.522, -2.277], [-1.594, -2.761, -2.277], [0.0, -11.045, -2.277], [0.0, 0.0, -2.277], [-1.594, -8.284, -0.32], [-3.188, -5.522, -0.32], [-4.783, -2.761, -0.32], [1.594, -8.284, -0.32], [0.0, -5.522, -0.32], [-1.594, -2.761, -0.32], [0.0, -11.045, -0.32], [0.0, 0.0, -0.32], [-3.188, -9.204, 0.32], [1.594, -6.443, 0.32], [0.0, -3.682, 0.32], [0.0, -9.204, 0.32], [-1.594, -6.443, 0.32], [-3.188, -3.682, 0.32], [-4.783, -0.92, 0.32], [-1.594, -0.92, 0.32], [-3.188, -9.204, 2.277], [1.594, -6.443, 2.277], [0.0, -3.682, 2.277], [0.0, -9.204, 2.277], [-1.594, -6.443, 2.277], [-3.188, -3.682, 2.277], [-4.783, -0.92, 2.277], [-1.594, -0.92, 2.277], [-1.594, -8.284, 2.917], [-3.188, -5.522, 2.917], [-4.783, -2.761, 2.917], [1.594, -8.284, 2.917], [0.0, -5.522, 2.917], [-1.594, -2.761, 2.917], [0.0, -11.045, 2.917], [0.0, 0.0, 2.917], [-1.592, -8.281, 4.868], [-3.184, -5.518, 4.868], [-4.777, -2.757, 4.869], [1.597, -8.279, 4.868], [0.003, -5.516, 4.868], [-1.591, -2.757, 4.87], [0.002, -11.043, 4.869], [0.004, 0.004, 4.869], [-3.187, -9.2, 5.511], [1.598, -6.437, 5.507], [0.006, -3.674, 5.509], [0.004, -9.201, 5.506], [-1.589, -6.44, 5.506], [-3.184, -3.678, 5.511], [-4.78, -0.917, 5.514], [-1.589, -0.915, 5.509], [0.01, -9.203, 7.455], [1.599, -6.43, 7.457], [-1.582, -6.444, 7.456], [0.012, -3.668, 7.46], [-1.583, -0.912, 7.46], [-3.187, -9.196, 7.464], [-3.179, -3.682, 7.465], [-4.779, -0.917, 7.47], [0.004, -5.507, 8.095], [1.594, -8.267, 8.098], [-1.583, -8.287, 8.095], [-3.174, -5.528, 8.1], [-1.586, -2.752, 8.097], [-3.179, 0.002, 8.097], [-4.767, -2.759, 8.115], [-3.182, -11.033, 8.113], [0.004, -5.479, 10.042], [-1.576, -2.736, 10.04], [1.59, -8.236, 10.05], [-1.563, -8.298, 10.043], [-3.164, 0.002, 10.042], [-3.148, -5.541, 10.054], [-4.74, -2.755, 10.082], [-3.171, -11.01, 10.078], [1.598, -6.387, 10.727], [-1.541, -6.464, 10.725], [0.03, -9.212, 10.727], [0.012, -3.644, 10.735], [-1.577, -0.908, 10.734], [-3.182, -9.141, 10.728], [-3.125, -3.698, 10.73], [-4.746, -0.892, 10.738], [1.408, -5.854, 13.218], [-3.511, -8.326, 13.209], [-1.155, -6.915, 13.218], [-0.048, -3.362, 13.223], [0.283, -9.426, 13.22], [-2.597, -4.431, 13.222], [-1.485, -0.878, 13.225], [-2.11, -10.734, 13.258], [-3.966, -2.023, 13.278], [-3.063, -6.38, 14.795], [0.861, -7.65, 14.798], [-4.533, -3.923, 14.799], [2.265, -10.104, 14.803], [-0.598, -5.143, 14.819], [-1.6, -8.834, 14.824], [-5.963, -1.494, 14.824], [-1.984, -2.682, 14.856], [-3.344, -0.223, 14.87], [-3.572, -8.244, 16.272], [-2.544, -4.535, 16.282], [-2.157, -10.692, 16.276], [-3.955, -2.086, 16.278], [1.365, -5.782, 16.275], [-1.096, -6.992, 16.286], [-0.055, -3.321, 16.318], [0.334, -9.442, 16.324], [-1.454, -0.856, 16.338], [2.282, -10.077, 17.819], [-1.631, -8.857, 17.771], [0.858, -7.618, 17.804], [-5.884, -1.466, 17.794], [-3.408, -0.256, 17.785], [-4.482, -3.912, 17.774], [-1.997, -2.695, 17.807], [-3.056, -6.387, 17.762], [-0.576, -5.154, 17.801], [0.303, -9.479, 19.332], [-3.566, -8.223, 19.308], [-1.117, -7.025, 19.29], [-1.455, -0.862, 19.357], [-2.155, -10.682, 19.348], [-0.025, -3.29, 19.332], [-3.937, -2.085, 19.342], [1.394, -5.748, 19.293], [-2.533, -4.545, 19.3], [2.272, -10.024, 20.856], [-1.653, -8.822, 20.901], [0.84, -7.586, 20.767], [-5.828, -1.47, 20.925], [-3.446, -0.258, 20.928], [-4.441, -3.944, 20.894], [-1.991, -2.746, 20.85], [-3.047, -6.381, 20.839], [-0.567, -5.184, 20.759]]}}, {"contact_face": "(110)", "contact_strains_percent": [-2.1, -4.1], "area_angstrom2": 44.0, "formula": "Ga73N45Ni25", "electron_barrier_eV": 1.46, "hole_barrier_eV": 1.7, "interface_energy_J_per_m2": 1.25, "rough_electron_barrier_at_the_opposite_face_eV": 0.6, "k_mesh": [6, 4, 1], "largest_force_eV_per_angstrom": 0.077, "relaxation_settled": true, "thickest_mixed_layer_angstrom": 0.0, "contact_atoms": 53, "contact_atoms_over_3.6_angstrom_from_the_semiconductors": 40, "structure_from_the_learned_potential": {"lattice_angstrom": [[0.0, 5.523, 0.0], [-7.971, -2.761, 0.0], [-0.78, -2.165, 38.356]], "species": ["Ga", "Ga", "Ga", "Ga", "Ni", "Ni", "Ni", "Ni", "Ni", "Ga", "Ga", "Ga", "Ga", "N", "N", "N", "N", "N", "Ga", "Ga", "Ga", "Ga", "Ga", "N", "N", "N", "N", "N", "Ga", "Ga", "Ga", "Ga", "Ga", "N", "N", "N", "N", "N", "Ga", "Ga", "Ga", "Ga", "Ga", "N", "N", "N", "N", "N", "Ga", "Ga", "Ga", "Ga", "Ga", "N", "N", "N", "N", "N", "Ga", "Ga", "Ga", "Ga", "Ga", "N", "N", "N", "N", "N", "Ga", "Ga", "Ga", "Ga", "Ga", "N", "N", "N", "N", "N", "Ga", "Ga", "Ga", "Ga", "Ga", "N", "N", "N", "N", "N", "Ga", "Ga", "Ga", "Ga", "Ga", "N", "N", "N", "N", "N", "Ga", "Ga", "Ga", "Ga", "Ga", "Ga", "Ga", "Ga", "Ga", "Ni", "Ni", "Ni", "Ni", "Ni", "Ni", "Ni", "Ni", "Ga", "Ga", "Ga", "Ga", "Ni", "Ga", "Ni", "Ga", "Ni", "Ga", "Ni", "Ga", "Ni", "Ga", "Ni", "Ga", "Ni", "Ga", "Ni", "Ga", "Ni", "Ga", "Ni", "Ga", "Ni", "Ga", "Ni", "Ga"], "cartesian_positions_angstrom": [[-1.586, 2.573, -14.84], [-1.586, -0.13, -14.785], [-5.606, 2.611, -14.707], [-5.538, -0.15, -14.708], [-7.586, 1.24, -14.477], [-3.557, 4.003, -14.473], [-7.54, -1.516, -14.422], [-3.605, 1.246, -14.424], [-1.594, 3.333, -12.626], [-4.003, 2.685, -12.569], [-7.152, -0.076, -12.567], [-0.075, 5.391, -12.574], [-3.103, -0.128, -12.572], [-4.732, 2.743, -10.768], [-6.419, -0.018, -10.768], [-1.588, 2.789, -10.699], [-7.957, -2.75, -10.656], [-3.193, 0.013, -10.655], [-4.811, -0.93, -10.104], [-6.339, 1.83, -10.103], [-1.589, 4.586, -10.01], [-3.14, 1.849, -10.008], [-0.038, 1.848, -10.007], [-4.792, -0.923, -8.153], [-6.362, 1.838, -8.153], [-7.971, -0.919, -8.085], [-3.182, 1.843, -8.086], [-1.591, 4.607, -8.079], [-4.784, 2.766, -7.465], [-6.369, 0.005, -7.464], [-7.956, 2.756, -7.456], [-3.198, -0.004, -7.456], [-1.591, 2.766, -7.429], [-6.372, 0.002, -5.522], [-3.193, -0.002, -5.516], [-4.785, 2.764, -5.522], [0.007, -0.002, -5.516], [-1.593, 2.76, -5.498], [0.006, 1.841, -4.864], [-4.782, -0.921, -4.862], [-6.374, 1.84, -4.862], [-1.592, 4.606, -4.863], [-3.191, 1.84, -4.864], [0.0, 1.841, -2.917], [-4.783, -0.92, -2.917], [-6.377, 1.841, -2.917], [-1.594, 4.602, -2.917], [-3.188, 1.841, -2.917], [-6.377, 0.0, -2.277], [-3.188, 0.0, -2.277], [-4.783, 2.761, -2.277], [0.0, 0.0, -2.277], [-1.594, 2.761, -2.277], [-6.377, 0.0, -0.32], [-3.188, 0.0, -0.32], [-4.783, 2.761, -0.32], [0.0, 0.0, -0.32], [-1.594, 2.761, -0.32], [0.0, 1.841, 0.32], [-4.783, -0.92, 0.32], [-6.377, 1.841, 0.32], [-1.594, 4.602, 0.32], [-3.188, 1.841, 0.32], [0.0, 1.841, 2.277], [-4.783, -0.92, 2.277], [-6.377, 1.841, 2.277], [-1.594, 4.602, 2.277], [-3.188, 1.841, 2.277], [-6.377, 0.0, 2.917], [-3.188, 0.0, 2.917], [-4.783, 2.761, 2.917], [0.0, 0.0, 2.917], [-1.594, 2.761, 2.917], [-6.378, -0.003, 4.877], [-3.187, -0.002, 4.875], [-4.783, 2.761, 4.872], [-0.002, -0.0, 4.872], [-1.598, 2.76, 4.875], [-0.004, 1.839, 5.503], [-4.78, -0.923, 5.503], [-6.378, 1.844, 5.499], [-1.594, 4.6, 5.506], [-3.19, 1.839, 5.506], [-6.379, 1.85, 7.457], [-1.598, 4.599, 7.468], [-3.188, 1.838, 7.468], [-4.783, -0.928, 7.464], [-0.004, 1.833, 7.464], [-6.379, 0.009, 8.056], [-1.594, 2.76, 8.09], [-3.193, -0.002, 8.09], [-4.782, 2.753, 8.099], [-0.005, 5.514, 8.099], [-6.381, 0.028, 10.005], [-1.576, 2.756, 10.056], [-3.216, -0.005, 10.055], [-4.771, 2.746, 10.07], [-0.021, 5.508, 10.07], [-7.933, -0.923, 10.655], [-4.83, -0.923, 10.654], [-3.154, 1.833, 10.746], [-1.639, 4.594, 10.747], [-6.382, 1.845, 10.777], [-0.399, 0.448, 13.142], [-4.381, 3.211, 13.145], [-4.393, 0.438, 13.158], [-0.388, 3.2, 13.158], [-6.377, -0.96, 12.959], [-2.463, 1.816, 13.193], [-2.32, 4.58, 13.193], [-6.376, 1.83, 13.236], [-0.419, 1.823, 15.337], [-4.353, -0.938, 15.34], [-4.41, 1.825, 15.325], [-0.361, 4.585, 15.324], [-6.371, 0.407, 15.226], [-6.371, 3.238, 15.231], [-2.385, 3.203, 15.254], [-2.386, 0.441, 15.255], [-6.364, 1.823, 17.348], [-4.372, 0.445, 17.416], [-2.374, 4.585, 17.343], [-0.383, 3.206, 17.414], [-6.363, -0.936, 17.338], [-4.372, 3.203, 17.417], [-2.382, 1.823, 17.339], [-0.382, 0.442, 17.414], [-0.383, 4.587, 19.528], [-6.357, 0.444, 19.445], [-4.363, -0.936, 19.531], [-2.372, 3.202, 19.425], [-0.374, 1.824, 19.527], [-6.357, 3.205, 19.445], [-4.366, 1.824, 19.529], [-2.372, 0.45, 19.429], [-2.368, 4.591, 21.475], [-0.366, 3.204, 21.649], [-6.34, -0.936, 21.522], [-4.369, 3.204, 21.652], [-2.368, 1.84, 21.503], [-0.363, 0.45, 21.651], [-6.366, 1.825, 21.523], [-4.372, 0.451, 21.653]]}, "structure_relaxed_in_r2scan": {"lattice_angstrom": [[0.0, 5.523, 0.0], [-7.971, -2.761, 0.0], [-0.793, -2.156, 38.406]], "species": ["Ga", "Ga", "Ga", "Ga", "Ni", "Ni", "Ni", "Ni", "Ni", "Ga", "Ga", "Ga", "Ga", "N", "N", "N", "N", "N", "Ga", "Ga", "Ga", "Ga", "Ga", "N", "N", "N", "N", "N", "Ga", "Ga", "Ga", "Ga", "Ga", "N", "N", "N", "N", "N", "Ga", "Ga", "Ga", "Ga", "Ga", "N", "N", "N", "N", "N", "Ga", "Ga", "Ga", "Ga", "Ga", "N", "N", "N", "N", "N", "Ga", "Ga", "Ga", "Ga", "Ga", "N", "N", "N", "N", "N", "Ga", "Ga", "Ga", "Ga", "Ga", "N", "N", "N", "N", "N", "Ga", "Ga", "Ga", "Ga", "Ga", "N", "N", "N", "N", "N", "Ga", "Ga", "Ga", "Ga", "Ga", "N", "N", "N", "N", "N", "Ga", "Ga", "Ga", "Ga", "Ga", "Ga", "Ga", "Ga", "Ga", "Ni", "Ni", "Ni", "Ni", "Ni", "Ni", "Ni", "Ni", "Ga", "Ga", "Ga", "Ga", "Ni", "Ga", "Ni", "Ga", "Ni", "Ga", "Ni", "Ga", "Ni", "Ga", "Ni", "Ga", "Ni", "Ga", "Ni", "Ga", "Ni", "Ga", "Ni", "Ga", "Ni", "Ga", "Ni", "Ga"], "cartesian_positions_angstrom": [[-1.586, 2.591, -14.866], [-1.587, -0.109, -14.812], [-5.612, 2.629, -14.727], [-5.537, -0.144, -14.727], [-7.577, 1.249, -14.476], [-3.56, 4.006, -14.458], [-7.544, -1.499, -14.392], [-3.611, 1.259, -14.405], [-1.601, 3.323, -12.6], [-4.023, 2.68, -12.568], [-7.141, -0.069, -12.568], [-0.072, 5.383, -12.571], [-3.109, -0.137, -12.57], [-4.737, 2.744, -10.747], [-6.422, -0.016, -10.748], [-1.593, 2.778, -10.668], [-7.961, -2.751, -10.64], [-3.196, 0.011, -10.64], [-4.813, -0.931, -10.108], [-6.346, 1.83, -10.106], [-1.593, 4.583, -10.023], [-3.149, 1.849, -10.011], [-0.038, 1.848, -10.012], [-4.794, -0.924, -8.138], [-6.365, 1.837, -8.137], [-7.973, -0.919, -8.073], [-3.186, 1.842, -8.072], [-1.594, 4.606, -8.072], [-4.787, 2.765, -7.468], [-6.371, 0.004, -7.468], [-7.96, 2.756, -7.462], [-3.199, -0.006, -7.462], [-1.594, 2.765, -7.437], [-6.374, 0.003, -5.515], [-3.193, -0.002, -5.51], [-4.785, 2.764, -5.515], [0.005, -0.002, -5.51], [-1.594, 2.76, -5.494], [0.004, 1.84, -4.868], [-4.784, -0.92, -4.866], [-6.375, 1.841, -4.866], [-1.594, 4.604, -4.868], [-3.192, 1.84, -4.868], [0.0, 1.841, -2.917], [-4.783, -0.92, -2.917], [-6.377, 1.841, -2.917], [-1.594, 4.602, -2.917], [-3.188, 1.841, -2.917], [-6.377, 0.0, -2.277], [-3.188, 0.0, -2.277], [-4.783, 2.761, -2.277], [0.0, 0.0, -2.277], [-1.594, 2.761, -2.277], [-6.377, 0.0, -0.32], [-3.188, 0.0, -0.32], [-4.783, 2.761, -0.32], [0.0, 0.0, -0.32], [-1.594, 2.761, -0.32], [0.0, 1.841, 0.32], [-4.783, -0.92, 0.32], [-6.377, 1.841, 0.32], [-1.594, 4.602, 0.32], [-3.188, 1.841, 0.32], [0.0, 1.841, 2.277], [-4.783, -0.92, 2.277], [-6.377, 1.841, 2.277], [-1.594, 4.602, 2.277], [-3.188, 1.841, 2.277], [-6.377, 0.0, 2.917], [-3.188, 0.0, 2.917], [-4.783, 2.761, 2.917], [0.0, 0.0, 2.917], [-1.594, 2.761, 2.917], [-6.378, -0.008, 4.866], [-3.188, -0.007, 4.864], [-4.781, 2.752, 4.861], [-0.003, -0.009, 4.861], [-1.596, 2.754, 4.864], [-0.004, 1.83, 5.507], [-4.78, -0.932, 5.507], [-6.378, 1.838, 5.504], [-1.596, 4.593, 5.513], [-3.188, 1.832, 5.513], [-6.378, 1.838, 7.446], [-1.599, 4.585, 7.46], [-3.187, 1.824, 7.46], [-4.78, -0.942, 7.451], [-0.005, 1.819, 7.451], [-6.378, -0.008, 8.06], [-1.592, 2.745, 8.108], [-3.194, -0.017, 8.109], [-4.78, 2.739, 8.113], [-0.005, 5.501, 8.113], [-6.378, 0.016, 9.987], [-1.57, 2.742, 10.058], [-3.216, -0.02, 10.059], [-4.769, 2.732, 10.065], [-0.016, 5.494, 10.065], [-7.922, -0.936, 10.685], [-4.835, -0.937, 10.686], [-3.152, 1.82, 10.77], [-1.632, 4.582, 10.772], [-6.378, 1.828, 10.782], [-0.38, 0.502, 13.165], [-4.372, 3.262, 13.174], [-4.386, 0.455, 13.173], [-0.369, 3.217, 13.168], [-6.359, -0.922, 12.848], [-2.46, 1.84, 13.167], [-2.292, 4.61, 13.174], [-6.364, 1.852, 13.229], [-0.437, 1.861, 15.368], [-4.321, -0.904, 15.386], [-4.431, 1.86, 15.349], [-0.334, 4.62, 15.345], [-6.364, 0.412, 15.202], [-6.366, 3.297, 15.198], [-2.38, 3.235, 15.232], [-2.382, 0.47, 15.24], [-6.373, 1.848, 17.311], [-4.379, 0.469, 17.453], [-2.36, 4.612, 17.348], [-0.386, 3.223, 17.44], [-6.368, -0.911, 17.359], [-4.38, 3.234, 17.451], [-2.406, 1.85, 17.306], [-0.388, 0.479, 17.443], [-0.4, 4.606, 19.56], [-6.363, 0.47, 19.442], [-4.374, -0.916, 19.617], [-2.379, 3.215, 19.416], [-0.364, 1.844, 19.619], [-6.364, 3.226, 19.444], [-4.377, 1.846, 19.595], [-2.38, 0.484, 19.427], [-2.387, 4.61, 21.448], [-0.378, 3.239, 21.7], [-6.359, -0.911, 21.536], [-4.38, 3.225, 21.709], [-2.367, 1.874, 21.497], [-0.382, 0.462, 21.703], [-6.374, 1.851, 21.508], [-4.377, 0.473, 21.71]]}}], "notes_on_the_results": {"notes": ["the search could add or remove atoms at the chemical potentials given, as if from a reservoir, and the interface energy includes what that gained; had the two crystals been their only source, with pure elements left over, the same cells would give 1.45 J/m², or less if those elements reacted in turn"]}, "run_times": ["structure search with the learned potential PET-MAD, 5 runs (109 to 224 atoms): 555 to 1,960 s each on 16 vCPUs (AMD EPYC, Intel Xeon).", "r²SCAN relaxation in our DFT code, 3 runs (143 to 224 atoms): 280 to 728 s each on 16 vCPUs (AMD EPYC, Intel Xeon).", "r²SCAN single point in our DFT code (199 atoms): 1,565 s on 16 vCPUs (Intel Xeon).", "r²SCAN single point in our DFT code, 2 runs (143 to 224 atoms): 238 to 319 s each on 16 vCPUs (AMD EPYC, Intel Xeon)."]}